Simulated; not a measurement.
{"property": "capture of carriers at a defect's level", "host": "bixbyite In₂O₃", "formula": "In2O3", "space_group": "Ia-3", "defect": "Te on a site of O", "symbol": "Te_O", "level": "(+5/+4)", "method": "Every value is calculated by DFT, and not measured, in our plane-wave PAW DFT code. Each is under its method's name: the screened hybrid HSE06; DD-r²SCAN, which is r²SCAN with a share of 1/ε∞ = 0.232 of unscreened exact exchange; the middle-range hybrid HISS; or plain r²SCAN, whose gap is too narrow. The cell has 160 sites, on r²SCAN's lattice, with one mean-value k-point and smooth cutoffs centred on 510 eV (HSE06 and HISS) and 540 eV (DD-r²SCAN and r²SCAN). Each charge's start came from a search of many sites, shapes and spins in r²SCAN and HSE06. HSE06 relaxed those starts. To find two states that a downhill path joins, one charge's structure is then given the other charge and relaxed. Each method relaxed both states at those spins, and followed each along the line through the minima, with closed shells kept unpolarised. Lower electronic states were searched for at both minima's structures, and not at the other points. The points take a looser SCF tolerance than the default, which moved a test's energy by under 0.2 meV. Where the carrier leaves its orbital on the defect, the difference of the two curves is extended as a straight line. Levels have Kumagai and Oba's correction (Phys. Rev. B 89, 195205), and count from that method's own band edges. The ions beyond the cell are added, as a second vibration that a point charge displaces, to the relaxation energies, Huang–Rhys factors, light, barriers and cross-sections. Cross-sections follow Alkauskas, Yan and Van de Walle (Phys. Rev. B 90, 075202), on each method's anharmonic curves. All take HSE06's electron–phonon coupling with the bands within 26 meV of the edge, uncorrected for the cell's charge, and a point charge's Sommerfeld factor at HSE06's harmonic mean mass. That analysis is by our own code. There is no spin–orbit coupling, dispersion term, vibrational entropy or narrowing of the gap by vibrations.", "lab_check": {"result": "This kind missed most of the marks that were set before it was compared with measurements. Only its levels passed. The figures are HSE06's, mostly for Si, Ge and GaN, and no gate oxide or silicon nitride was checked.", "levels": "Passed in HSE06 and DD-r²SCAN, and missed in the other two. 55 of 57 were found, and missed by 0.13 eV on average (10% of the gap), and by up to 0.67. DD-r²SCAN's missed by 0.13, HISS's by 0.18 and r²SCAN's by 0.28. Differences within a host missed by 0.14 eV, which is 90% of their mean size, though those over 0.2 eV had the right sign in 93% of pairs. The only three in oxides (Ga₂O₃ and ZnO) were all about 0.4 eV too shallow (34 to 71% of their depth). HSE06's gaps of GaN and AlN are 8% too narrow, and the other hybrids' 5 to 16% too wide. Oxides' gaps may be further off.", "relaxation_energies": "Missed. 20 were too large by 0.17 eV on average (53% of the measured mean), as an offset and not a factor, and the other hybrids' were larger still. In GaN about 0.07 eV of that comes from how the measured ones are defined. Changes within a host were good to 28%, and those over 0.1 eV had the right sign in 96% of pairs. Ten phonon energies were 37% too low, largely as they leave out the ions beyond the cell.", "light": "Missed. All 16 energies were too low, by 0.45 eV on average (17%; DD-r²SCAN's missed by 12% and HISS's by 11%) and by up to 1.3 in ZnO, though changes over 0.2 eV within a host all had the right sign. Ten widths in GaN were within 11% on average, but their order was unreliable.", "cross_sections": "Missed badly. 30 of 44 got a value. The 16 that release under three times their relaxation energy were off by a median factor of 10, and by up to 10⁵. The other 14 were off by a median factor of about 6,000, and by up to 10¹⁰ or more, nearly all too low, as were all 7 at attractive centres.", "barriers": "Missed. The cross-sections' own had a value for only 11, which missed by 0.02 eV on average, or as much as their size. Of the 16 classical barriers on the curves, 8 were under 0.1 eV, and the rest were 0.12 to 2.3 eV. So a high barrier or a small cross-section here doesn't show that the real capture is slow."}, "known_error": "A random sample, of 69 levels of 25 defects, was repeated in HSE06 in a cell about twice as large, at one k-point. In gaps over 2 eV the levels moved by 0.3% of the gap on average, the relaxation energies by 1.5% of their mean and the barriers by 5% of theirs. In narrower gaps those were 1.3%, 7% and 27%, the last mostly in a few cases. Cross-sections typically moved under twofold, but at worst by over 10⁵ (in Ge). By the later, fuller set of those repeats, about one in nine distances between the minima, and one in seven Huang–Rhys factors, moved by 10% or more. Searching 26 crossings in all coordinates changed their barriers by about 20% of their mean, and lowered 5 by over 0.1 eV. In a small cell, VASP's HSE06 repeated 172 sums of the two relaxation energies to 0.3% of their mean in the wider gaps, and to 0.5% in the narrower. In one more it ended in another electronic state, and was 55% higher. A barrier that rests on an extended curve is rough. Searching 47 defects again, with three times the random moves, found a state that was over 0.1 eV lower at 5 of their 154 stable charges (3%), all in oxides.", "definitions": "Q is the mass-weighted distance along the straight line from the higher charge's minimum (x = 0) to the lower's (x = 1). A charge's relaxation energy is its energy at the other's structure above its own minimum. Its phonon energy is from the cell's curvature along Q about that minimum, and its Huang–Rhys factor counts the phonons in its relaxation. A barrier on the curves is the least classical energy at which the two states meet, with the carrier at its band's edge. Tunnelling or a crossing off the line can make a real activation energy far lower, and a repulsive centre's field adds to it. Marcus's is (released − λ)²/4λ, for the mean relaxation energy λ, where the two are within twofold. A capture is inverted if it releases more than the final charge's relaxation energy. Light's energies are vertical ones, between the level and that band's edge. They're given where they lie in the gap and both charges keep the carrier on the defect, and don't show that it glows. A width is at half height, for a Gaussian. It takes one vibration along the line for all those in the cell, and so is narrower than they would give wherever soft and stiff ones both take part. A cross-section is for direct capture by many phonons alone, into one final structure, and is the coefficient over √(3kT/m), with the density-of-states mass. It leaves out capture through excited or hydrogen-like states, other vibrations, Auger capture and light, so a real one can be far larger. The carrier is taken to be in its band, though many oxides trap holes by themselves. A host's atom between the sites, with an empty site beside it, has sometimes just swung aside by about 1 Å, with its bonds whole. A small v is a vacancy.", "notes_with_values_in_HSE06_unless_they_name_another_method": ["In this host HSE06 traps a hole with no defect, about 0.12 eV from its band's edge. So a defect binds one only by as much as its level is deeper than that.", "Some of these results are doubtful; see the notes after them."], "band_gap_eV": {"HSE06": 2.6, "DD-r²SCAN": 3.52, "HISS": 3.55, "r²SCAN": 1.67}, "level_above_valence_band_eV": {"HSE06": 0.53, "DD-r²SCAN": 0.98, "HISS": 0.96, "r²SCAN": -0.1}, "distance_between_the_minima_u½Å": {"HSE06": 2.84, "DD-r²SCAN": 2.86, "HISS": 3.26, "r²SCAN": 2.62}, "longest_move_of_an_atom_Å": {"HSE06": 0.21, "DD-r²SCAN": 0.2, "HISS": 0.22, "r²SCAN": 0.2}, "part_of_each_relaxation_energy_from_ions_beyond_the_cell_eV": 0.22, "states": [{"charge": 5, "net_spin_μB": 1, "structure_in_HSE06": "One In lies between the sites, with 6 O at 2.12 to 2.32 Å, 3 In at 2.81 to 2.83 Å and 1 Te at 2.87 Å. One Te lies 0.99 Å from a 6-fold site of In, with 2 O at 1.88 to 1.89 Å and 4 In at 2.87 to 3.32 Å. A 4-fold site of O is empty, 3.51 Å from the In and 1.73 Å from the Te. Those two atoms are 2.87 Å apart.", "relaxation_energy_eV": {"HSE06": 0.86, "DD-r²SCAN": 0.91, "HISS": 0.98, "r²SCAN": 0.75}, "phonon_energy_meV": {"HSE06": 26, "DD-r²SCAN": 27, "HISS": 25, "r²SCAN": 26}, "Huang_Rhys_factor": {"HSE06": 28.0, "DD-r²SCAN": 29.0, "HISS": 33.0, "r²SCAN": 23.0}}, {"charge": 4, "net_spin_μB": 0, "structure_in_HSE06": "One In lies between the sites, with 6 O at 2.14 to 2.51 Å, 1 Te at 2.75 Å and 1 In at 2.86 Å. One Te lies between the sites, with 2 O at 1.92 Å and 4 In at 2.75 to 3.30 Å. A 6-fold site of In is empty, 1.75 Å from the In and 1.02 Å from the Te. A 4-fold site of O is empty, 3.34 Å from the In and 1.70 Å from the Te. The two empty sites are 2.18 Å apart. Those two atoms are 2.75 Å apart.", "relaxation_energy_eV": {"HSE06": 0.97, "DD-r²SCAN": 1.01, "HISS": 1.08, "r²SCAN": 0.86}, "phonon_energy_meV": {"HSE06": 28, "DD-r²SCAN": 29, "HISS": 26, "r²SCAN": 29}, "Huang_Rhys_factor": {"HSE06": 29.0, "DD-r²SCAN": 31.0, "HISS": 36.0, "r²SCAN": 25.0}}], "electron_capture": {"reaction": "Te_O(+5) + e⁻ → Te_O(+4)", "centre": "attractive", "energy_released_eV": {"HSE06": 2.07, "DD-r²SCAN": 2.53, "HISS": 2.59, "r²SCAN": 1.77}, "barrier_rests_on_an_extended_curve_in": "HSE06, DD-r²SCAN, HISS and r²SCAN", "Marcus's_barrier_eV": {"HSE06": 0.37, "DD-r²SCAN": 0.65, "HISS": 0.59, "r²SCAN": 0.29}, "emitted_light_eV": {"HSE06": 1.1, "DD-r²SCAN": 1.53, "HISS": 1.51, "r²SCAN": 0.91}, "its_width_at_0_K_eV": {"HSE06": 0.45, "DD-r²SCAN": 0.46, "HISS": 0.46, "r²SCAN": 0.43}, "absorbed_light_that_frees_the_carrier_eV": {"DD-r²SCAN": 3.44}, "doubts_on_the_cross_section": "With the coupling at Te_O(+5) instead, HSE06 gives 4.7e-16 cm². An attractive centre often captures much faster through its hydrogen-like states.", "direct_multiphonon_cross_section_at_300_K_cm²": {"HSE06": 3.2e-17, "DD-r²SCAN": 3.2e-20, "HISS": 7.3e-20, "r²SCAN": 1.9e-16}, "its_range_among_the_hybrids_in_decades": 3.0, "in_HSE06": {"coupling_eV_per_u½Å": 0.015, "coupling_taken_at": "Te_O(+4)", "Sommerfeld_factor_at_300_K": 36.0, "coefficient_at_300_K_cm³_per_s": 7.9e-10, "cross_section_cm²": {"150 K": 5.3e-18, "450 K": 1.4e-16}, "its_activation_energy_near_300_K_eV": 0.09}}, "hole_capture": {"reaction": "Te_O(+4) + h⁺ → Te_O(+5)", "centre": "repulsive", "energy_released_eV": {"HSE06": 0.53, "DD-r²SCAN": 0.98, "HISS": 0.96, "r²SCAN": -0.1}, "barrier_on_the_curves_eV": {"HSE06": 0.04, "DD-r²SCAN": 0.0, "HISS": 0.0}, "Marcus's_barrier_eV": {"HSE06": 0.04, "DD-r²SCAN": 0.0, "HISS": 0.0, "r²SCAN": 0.26}, "emitted_light_eV": {"DD-r²SCAN": 0.07}, "absorbed_light_that_frees_the_carrier_eV": {"HSE06": 1.5, "DD-r²SCAN": 1.99, "HISS": 2.03, "r²SCAN": 0.76}, "doubts_on_the_cross_section": "The coupling along the line is very weak, as it is where symmetry forbids it, so other vibrations, or a band just past the edge, may carry the capture. A point charge overstates the repulsion of so heavy or weakly screened a carrier.", "direct_multiphonon_cross_section_at_300_K_cm²": {"HSE06": "under 1e-24", "DD-r²SCAN": "under 1e-24", "HISS": "under 1e-24", "r²SCAN": "under 1e-24"}, "in_HSE06": {"coupling_eV_per_u½Å": 0.0015, "coupling_taken_at": "Te_O(+5)", "Sommerfeld_factor_at_300_K": 3.6e-17}}, "agreement_between_methods": {"the_level_lies": {"in the gap's lower half": "HSE06, DD-r²SCAN and HISS", "outside the gap": "r²SCAN"}, "the_lower_barrier_on_the_curves_is": {"the hole's": "HSE06, DD-r²SCAN and HISS", "neither, within 0.05 eV or both too high": "r²SCAN"}, "the_electron's_capture_is": {"inverted": "HSE06, DD-r²SCAN, HISS and r²SCAN"}, "the_hole's_capture_is": {"not inverted": "HSE06, HISS and r²SCAN", "inverted": "DD-r²SCAN"}, "range_of_λ_among_the_hybrids_as_percent_of_its_mean": 12}, "atoms_in_HSE06": {"orbital_that_takes_the_carrier": "By Löwdin's projections at x = 0.5 and one k-point, which can make like atoms differ, it has 48% on Te1 (mostly p), 7% on O4 (mostly p), 7% on O5 (mostly p), 5% on O10 (mostly p) and 5% on O2 (mostly p), and 2% on the half of the atoms that is furthest from the defect.", "bonds_and_near_distances_that_change_most_Å_from_+5_to_+4": ["In1–O8 2.322 → 2.514", "In7–O10 2.427 → 2.277", "In1–O6 2.293 → 2.430", "In6–O4 2.332 → 2.195", "O5–In5 2.333 → 2.197", "In1–Te1 2.869 → 2.747"], "columns": "atom | place at x = 0, in Å from the defect's middle | move to x = 1, in Å | moments at x = 0 and 1, in μB | Bader charges likewise", "nearest_atoms": ["In1 | -1.41 -1.40 -0.54 | 0.12 0.10 0.04 | 0.04 0.00 | 1.86 1.82", "Te1 | 0.30 0.35 0.95 | 0.02 0.03 0.00 | 0.47 0.00 | 1.71 1.25", "O1 | -1.12 1.06 1.96 | -0.02 0.05 -0.02 | 0.06 0.00 | -1.24 -1.24", "O2 | 0.96 -1.07 2.00 | 0.04 -0.01 -0.01 | 0.06 0.00 | -1.23 -1.24", "O3 | -1.78 -1.72 1.52 | -0.03 -0.02 0.00 | 0.04 0.00 | -1.28 -1.29", "O4 | -1.69 0.72 -0.86 | -0.13 0.05 -0.12 | 0.08 0.00 | -1.28 -1.30", "O5 | 0.71 -1.66 -0.86 | 0.06 -0.18 -0.10 | 0.08 0.00 | -1.28 -1.30", "O6 | -1.27 -3.67 -0.76 | -0.02 -0.04 0.00 | 0.00 0.00 | -1.31 -1.32", "O7 | -1.63 -1.27 -2.83 | 0.02 -0.02 0.03 | 0.00 0.00 | -1.31 -1.32", "O8 | -3.72 -1.60 -0.45 | -0.06 0.00 0.00 | 0.00 0.00 | -1.31 -1.32", "In2 | 2.32 2.74 0.63 | -0.03 -0.05 0.04 | 0.02 0.00 | 1.89 1.88", "In3 | -0.44 2.30 -1.76 | -0.02 -0.01 0.01 | 0.00 0.00 | 1.93 1.92", "In4 | 2.00 -0.51 -2.22 | 0.00 -0.04 -0.01 | 0.00 0.00 | 1.93 1.92", "O9 | 1.03 3.55 -0.85 | -0.01 -0.01 0.01 | 0.00 0.00 | -1.28 -1.29", "O10 | 3.20 1.01 1.41 | 0.14 0.03 0.06 | 0.05 0.00 | -1.30 -1.31", "In5 | -0.21 -3.01 -2.52 | -0.01 -0.02 0.01 | 0.00 0.00 | 1.94 1.95", "In6 | -3.40 -0.19 -2.16 | -0.01 -0.02 0.02 | 0.00 0.00 | 1.94 1.95", "In7 | 4.80 2.25 2.75 | 0.00 -0.01 -0.01 | 0.00 0.00 | 1.98 1.98"]}, "curves_in_HSE06": {"columns": "x | Q in u½Å | the cell's energy in eV above its own minimum, of Te_O(+5) | of Te_O(+4). Brackets mark a point that the curve leaves out, as one charge's electrons are changing their state there or before it, and a dash one that wasn't obtained.", "points": ["-2.11 | -5.99 | (2.306) | –", "-1.42 | -4.03 | 1.357 | –", "-0.94 | -2.66 | 0.606 | (2.271)", "-0.46 | -1.31 | 0.145 | (1.512)", "0.00 | 0.00 | 0.000 | 0.747", "0.25 | 0.71 | 0.041 | 0.426", "0.50 | 1.42 | 0.162 | 0.192", "0.75 | 2.13 | 0.363 | 0.048", "1.00 | 2.84 | 0.640 | 0.000", "1.43 | 4.05 | 1.283 | 0.144", "1.87 | 5.29 | (2.108) | 0.607", "2.31 | 6.55 | – | 1.408", "2.76 | 7.84 | – | 2.609"]}, "host_crystal": {"primitive_cell_Å": ["5.0785 5.0785 5.0785", "5.0785 -5.0785 -5.0785", "-5.0785 5.0785 -5.0785"], "supercell_matrix": [[-1, 1, 0], [-1, -1, -2], [-1, -2, -1]], "nearest_image_Å": 14.4, "means_over_directions_in_r²SCAN": {"optical_permittivity": 4.31, "static_permittivity": 10.5, "mean_longitudinal_optical_phonon_meV": 70}, "masses_of_one_band_and_valley_in_HSE06": {"electron": {"density_of_states": 0.22, "harmonic_mean": 0.22}, "hole": {"density_of_states": 5.0, "harmonic_mean": 4.4}}}, "notes_on_the_results": {"notes_with_values_in_HSE06_unless_they_name_another_method": ["In Te_O(+5) an atom has taken another's site.", "In Te_O(+4), Te has left its site.", "When the lowest Te_O(+5) was given an electron, it relaxed to a state 0.68 eV above the lowest Te_O(+4).", "In HSE06, DD-r²SCAN, HISS and r²SCAN the charge correction of Te_O(+5) is large or fits poorly, so the level is less sure.", "In r²SCAN the level lies outside the gap, so one of the two charges would give up its carrier to a band."]}, "run_times": ["HSE06 relaxation and search for lower electronic states in our DFT code, 4 runs (160 atoms): 24 to 32 s each on one H100.", "HSE06 in our DFT code: both charges' relaxations, the points of both curves, and the searches for lower electronic states (160 atoms): 206 s on one H100.", "HSE06 relaxation of the perfect supercell, and band edges in the primitive cell, in our DFT code (160 atoms): 18 s on one H200.", "HSE06 electron–phonon couplings with the band edges in our DFT code (160 atoms): 229 s on one H100.", "DD-r²SCAN in our DFT code: both charges' relaxations, the points of both curves, and the searches for lower electronic states (160 atoms): 292 s on one H100.", "DD-r²SCAN relaxation of the perfect supercell, and band edges in the primitive cell, in our DFT code (160 atoms): 17 s on one H100.", "HISS in our DFT code: both charges' relaxations, the points of both curves, and the searches for lower electronic states (160 atoms): 280 s on one H100.", "HISS relaxation of the perfect supercell, and band edges in the primitive cell, in our DFT code (160 atoms): 38 s on one H200.", "r²SCAN in our DFT code: both charges' relaxations, the points of both curves, and the searches for lower electronic states (160 atoms): 870 s on 32 vCPUs (AMD EPYC 9755).", "r²SCAN relaxation of the perfect supercell, and band edges in the primitive cell, in our DFT code (160 atoms): 28 s on 32 vCPUs (AMD EPYC)."]}